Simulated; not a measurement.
{"series": "Loss of OiPr from Al(OiPr)ₙ(NMe2)₃₋ₙ as a radical, in the gas", "what_changes": "the number of OiPr ligands, n", "about": "These values are gathered from the members' own records, and the series may have further members that aren't given here. A pair of members is compared in the methods that have both. The methods disagree on it if two put it in opposite orders, each by more than any stated margin, and it's otherwise too close to tell if one is within that margin. Signs are counted likewise. A percentage is null where the mean size is within the margin. Agreement between methods doesn't show that they're right.", "quantities": [{"quantity": "the reaction's enthalpy at 298 K, in kJ/mol", "methods_and_checks": ["Single points, in Gaussian bases, on PBE0-D3(BJ) structures, with shared vibrational and spin–orbit terms. CCSD(T) is in a triple-zeta basis, with MP2's correction to quadruple zeta. A member may never have been made. The check that follows covers only the members that are marked as within it. On 36 measured main-group bond enthalpies (nearly all to H, halogens or alkyls, and none of them to Ga or In), ωB97M-V is off by a mean of 10 kJ/mol (3.1%), and passes the marks that were set beforehand."], "members": [{"member": "Al(NMe2)2(OiPr)", "ωB97M-V": 495.8, "PBE0-D3(BJ)": 459.4, "r²SCAN-D4": 455.6, "ωB97M(2)": 487.6, "CCSD(T)": 492.6}, {"member": "Al(NMe2)(OiPr)2", "ωB97M-V": 493.0, "PBE0-D3(BJ)": 457.4, "r²SCAN-D4": 454.4, "ωB97M(2)": 484.4, "CCSD(T)": 490.9}, {"member": "Al(OiPr)3", "ωB97M-V": 494.5, "PBE0-D3(BJ)": 459.5, "r²SCAN-D4": 458.1, "ωB97M(2)": 485.6, "CCSD(T)": 493.3}], "agreement": {"margin": 4.0, "all methods": {"on_each_member's_sign": {"agree": 3, "disagree": 0}, "on_each_pair's_order": {"agree": 0, "disagree": 0, "too_close_to_tell": 3}}, "PBE0-D3(BJ) against ωB97M-V": {"on_each_member's_sign": {"agree": 3, "disagree": 0}, "on_each_pair's_order": {"agree": 0, "disagree": 0, "too_close_to_tell": 3}, "mean_difference": -35.7, "mean_absolute_difference_as_percent_of_the_mean_size": 7.2, "mean_absolute_difference_in_changes_between_members_as_percent_of_their_mean_size": null}, "r²SCAN-D4 against ωB97M-V": {"on_each_member's_sign": {"agree": 3, "disagree": 0}, "on_each_pair's_order": {"agree": 0, "disagree": 0, "too_close_to_tell": 3}, "mean_difference": -38.4, "mean_absolute_difference_as_percent_of_the_mean_size": 7.8, "mean_absolute_difference_in_changes_between_members_as_percent_of_their_mean_size": null}, "ωB97M(2) against ωB97M-V": {"on_each_member's_sign": {"agree": 3, "disagree": 0}, "on_each_pair's_order": {"agree": 0, "disagree": 0, "too_close_to_tell": 3}, "mean_difference": -8.57, "mean_absolute_difference_as_percent_of_the_mean_size": 1.7, "mean_absolute_difference_in_changes_between_members_as_percent_of_their_mean_size": null}, "CCSD(T) against ωB97M-V": {"on_each_member's_sign": {"agree": 3, "disagree": 0}, "on_each_pair's_order": {"agree": 0, "disagree": 0, "too_close_to_tell": 3}, "mean_difference": -2.17, "mean_absolute_difference_as_percent_of_the_mean_size": 0.4, "mean_absolute_difference_in_changes_between_members_as_percent_of_their_mean_size": null}}}, {"quantity": "the length of the bond that breaks, in Å", "methods_and_checks": ["Relaxed in PBE0-D3(BJ), in the DFT code. On 33 measured gas-phase bond lengths, PBE0-D3(BJ) is off by a mean of 0.009 Å (0.5%), and passes the marks that were set beforehand."], "members": [{"member": "Al(NMe2)2(OiPr)", "PBE0-D3(BJ)": 1.69}, {"member": "Al(NMe2)(OiPr)2", "PBE0-D3(BJ)": 1.686}, {"member": "Al(OiPr)3", "PBE0-D3(BJ)": 1.684}]}]}